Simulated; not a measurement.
{"formula": "Y2Ag5Zn12", "space_group": "R-3m", "property": "plasma frequency and Fermi velocity", "method": {"name": "r²SCAN", "program": "The DFT code and BoltzTraP2 26.3.1", "known_error": "In our tests on 28 metals, its plasma frequencies missed the measured ones by 13% in the median and were mostly too high, most of all in the magnets Fe and FeSn, at 1.7 and 2.6 times the measured."}, "notes": ["BoltzTraP2 interpolated the bands from 1353 irreducible k-points. The sums over the Fermi surface are at 300 K, without spin–orbit coupling. The plasma frequency is Drude's, unscreened. All electrons are taken to have one mean free path λ, which isn't calculated. Correlations that make electrons heavier are left out."], "values": {"plasma_frequency_eV": 4.51, "rms_fermi_velocity_1e5_m_per_s": 6.25, "resistivity_times_mean_free_path_1e-16_ohm_m2": 16.3, "lowest_plasma_frequency_eV": 4.32, "highest_plasma_frequency_eV": 4.88, "resistivity_times_mean_free_path_along_best_axis_1e-16_ohm_m2": 14.2, "resistivity_times_mean_free_path_along_worst_axis_1e-16_ohm_m2": 17.5}, "structure": {"cell": {"a": 9.115, "c": 13.192}, "sites": [["Y", "6c", 0, 0, 0.3422], ["Ag", "6c", 0, 0, 0.1035], ["Ag", "9d", 0.5, 0, 0.5], ["Zn", "18f", 0.3031, 0, 0], ["Zn", "18h", 0.1597, 0.8403, 0.489]], "relaxed_in": "r²SCAN", "starting_structure": "a calculated one from the Alexandria database"}, "ground_state": {"method": "r²SCAN", "program": "dft", "energy_above_hull_meV_per_atom": 32, "magnetic_order": "none"}, "notes_on_the_results": {"notes": ["The plasma frequency is 4.32 eV in the ab plane and 4.88 along c, with a root mean square of 4.51. On their own k-mesh, these sums have 0.33 states per eV and atom at the Fermi level.", "The resistivity times λ is 17.5 × 10⁻¹⁶ Ω m² in the ab plane and 14.2 along c, with a harmonic mean of 16.3."]}, "run_times": {"this_property": ["r²SCAN single point with band energies, 10 runs (19 atoms, 175 k-points): from 18 s (bands at 35 k-points) to 3.3 min (bands at 677 k-points) on 16 vCPUs, summing to 12 min.", "BoltzTraP2, band interpolation and Boltzmann transport, 5 runs (19 atoms): from 3 s (6 bands, 35 irreducible k-points) to 12 s (7 bands, 1,353 irreducible k-points) on 4 vCPUs (Intel Xeon), summing to 30 s.", "Together these used 3.3 vCPU-hours."]}}